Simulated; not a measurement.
{"formula": "KLiBeF4", "space_group": "P6_3", "property": "elastic stiffness", "method": {"name": "r²SCAN, from the stresses under strains of about 1% with the atoms relaxed, at 0 K", "program": "dft", "known_error": "In our tests of r²SCAN on semiconductors and insulators without moments, the bulk modulus was typically 6% from the measured one (167 crystals), and the shear modulus 4%, mostly too high (57)."}, "notes": ["The constants are the independent ones, in Voigt's notation, with x along a and y in the plane of a and b.", "The first three moduli are a polycrystal's, as Hill's means of Reuss's and Voigt's bounds, and they give the sound speeds and the Debye temperature. The hydrostatic bulk modulus is a single crystal's, in the limit of zero pressure. The minimum conductivity is Cahill's estimate of what vibrations alone would carry in the same solid fully disordered, at high temperature, and isn't the crystal's.", "An elastically stable crystal can still have unstable vibrations.", "The remaining notes are on the crystal's structure and ground state.", "The gap of a halide in r²SCAN is typically 25 to 35% too narrow, by our tests."], "structure": {"cell": {"a": 5.016, "c": 8.602}, "sites": [["K", "2a", 0, 0, 0], ["Li", "2b", "1/3", "2/3", 0.1949], ["Be", "2b", "1/3", "2/3", 0.8028], ["F", "2b", "1/3", "2/3", 0.9832], ["F", "6c", 0.0395, 0.6654, 0.7472]], "relaxed_in": "r²SCAN", "starting_structure": "a calculated one from the Materials Project"}, "values": {"bulk_modulus_GPa": 38.1, "shear_modulus_GPa": 18.4, "young_modulus_GPa": 47.6, "poisson_ratio": 0.29, "elastically_stable": true, "elastic_constants_GPa": {"C11": 56.8, "C12": 28.6, "C13": 23.1, "C33": 82.2, "C44": 20.2}, "density_g_per_cm3": 2.32, "hydrostatic_bulk_modulus_GPa": 37.8, "bulk_modulus_bounds_GPa": [37.8, 38.4], "shear_modulus_bounds_GPa": [17.9, 19.0], "universal_anisotropy_index": 0.32, "bulk_over_shear_modulus": 2.07, "young_moduli_along_x_y_z_GPa": [40.6, 40.6, 69.7], "linear_compressibilities_along_x_y_z_per_TPa": [9.93, 9.93, 6.59], "longitudinal_sound_speed_km_per_s": 5.19, "transverse_sound_speed_km_per_s": 2.82, "mean_sound_speed_km_per_s": 3.14, "debye_temperature_K": 394, "minimum_lattice_thermal_conductivity_W_per_m_K": 1.1}, "ground_state": {"method": "r²SCAN", "program": "dft", "energy_above_hull_meV_per_atom": 0, "magnetic_order": "none"}, "run_times": {"this_property": ["r²SCAN relaxation in a fixed cell for the elastic constants, 5 runs (14 atoms, 144 k-points): from 9 s (2 steps) to 23 s (5 steps) on 16 vCPUs (AMD EPYC), summing to 77 s."]}}